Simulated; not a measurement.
{"formula": "NpPt6B2", "space_group": "P6/mmm", "property": "plasma frequency and Fermi velocity", "method": {"name": "r²SCAN", "program": "The DFT code and BoltzTraP2 26.3.1", "known_error": "In our tests on 28 metals, its plasma frequencies missed the measured ones by 13% in the median and were mostly too high, most of all in the magnets Fe and FeSn, at 1.7 and 2.6 times the measured."}, "notes": ["BoltzTraP2 interpolated the bands from 972 irreducible k-points. The sums over the Fermi surface are at 300 K, without spin–orbit coupling. The plasma frequency is Drude's, unscreened. All electrons are taken to have one mean free path λ, which isn't calculated. Correlations that make electrons heavier are left out.", "In reality an actinide's 5f bands are much changed by spin–orbit coupling and by correlation, which are left out, so these figures are only a rough guide wherever those bands reach the Fermi level.", "These are the figures of the magnetic order that is given, and can change much with that order.", "The remaining notes are on the crystal's structure and ground state.", "A partly filled 5f shell has several states in r²SCAN, and a calculation can end in one that is up to 0.1 eV per atom above the lowest, with another gap and another ranking of the magnetic orders. In our tests, r²SCAN's volumes for metals with moments on uranium, plutonium or americium ran from 6% too small to 15% too large.", "The ground state's moments on neptunium are the spins alone, without the orbital moments that spin–orbit coupling brings. The real moments on neptunium, and their order, may be quite different, and in many such metals they vanish.", "DFT can miss strong correlation in the 5f bands of neptunium, so the real states at the Fermi level may be quite different.", "r²SCAN can give a metal moments that are too large, or that the real one lacks, and can choose the wrong order."], "values": {"plasma_frequency_eV": 4.49, "rms_fermi_velocity_1e5_m_per_s": 6.05, "resistivity_times_mean_free_path_1e-16_ohm_m2": 15.6, "lowest_plasma_frequency_eV": 4.28, "highest_plasma_frequency_eV": 4.59, "resistivity_times_mean_free_path_along_best_axis_1e-16_ohm_m2": 14.9, "resistivity_times_mean_free_path_along_worst_axis_1e-16_ohm_m2": 17.2}, "structure": {"cell": {"a": 5.581, "c": 5.544}, "sites": [["Np", "1a", 0, 0, 0], ["Pt", "6i", 0.5, 0, 0.2469], ["B", "2d", "1/3", "2/3", 0.5]], "relaxed_in": "r²SCAN", "starting_structure": "a guess, made by putting other elements into another crystal's structure, and relaxing or resizing it with learned potentials"}, "ground_state": {"method": "r²SCAN", "program": "dft", "energy_above_hull_meV_per_atom": 0, "magnetic_order": "antiferromagnetic"}, "notes_on_the_results": {"notes": ["The plasma frequency is 4.59 eV in the ab plane and 4.28 along c, with a root mean square of 4.49. On their own k-mesh, these sums have 0.35 states per eV and atom at the Fermi level.", "The resistivity times λ is 14.9 × 10⁻¹⁶ Ω m² in the ab plane and 17.2 along c, with a harmonic mean of 15.6."]}, "run_times": {"this_property": ["r²SCAN single point with band energies, 12 runs (18 atoms, 405 k-points, spin-polarised): from 43 s (bands at 36 k-points) to 9.7 min (bands at 324 k-points) on 16 vCPUs, summing to 27 min.", "BoltzTraP2, band interpolation and Boltzmann transport, 5 runs (18 atoms, 30 bands): from 11 s (36 irreducible k-points) to 22 s (972 irreducible k-points) on 4 vCPUs (AMD EPYC), summing to 76 s.", "Together these used 7.3 vCPU-hours."]}}